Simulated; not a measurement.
{"formula": "GaTiSnCl6", "space_group": "C2", "property": "band gap", "method": {"name": "HSE06, without phonons or spin–orbit coupling, but for the values that name the coupling", "program": "dft", "known_error": "In our tests on 44 magnetic insulators of 3d metals, HSE06 missed the measured gap, mostly an edge of absorption, by 0.7 eV on average, and was usually too wide."}, "notes": ["The least direct gap is taken within one spin.", "HSE06's band edges were sought on its k-mesh, at points where the ground state's bands lie at or near their edges, and where its own levels pointed to a narrower gap. So a place that symmetry doesn't fix is usually taken from those bands, and is only rough.", "HSE06 can hold up moments and open a false gap in a compound that is really a metal, as many with one d electron or a mixed valence are.", "That is with the moments along c, and is only an estimate, since a magnet's band edges may be other states in the two methods.", "Coordinates of k are in the reciprocal axes of the conventional cell.", "The remaining notes are on the crystal's structure and ground state.", "r²SCAN+U+rVV10 can choose the wrong magnetic order, or give one to a crystal that really has none.", "A U can give moments to a compound with one d electron that really has none, as it does the metal SrVO₃, and VO₂, whose ions really pair.", "With a U, an order of the d orbitals can distort a crystal far more than it really does."], "caution": "The crystal's structure or ground state is in some doubt; see the notes after the results.", "values": {"band_gap_eV": 2.42, "gap_type": "indirect", "valence_top_at": "zone-boundary point k = (0, 1, 0)", "conduction_bottom_at": "near k = (0.69, 0, −0.4)", "least_direct_gap_eV": 2.52, "least_direct_gap_at": "zone-boundary point k = (0, 1, 0)", "band_gap_with_spin_orbit_eV": 2.42, "sizes_of_the_largest_moments_within_atomic_spheres_μB": {"Ti": 0.82}}, "structure": {"cell": {"a": 7.357, "b": 11.058, "c": 6.077, "beta": 91.56}, "sites": [["Ga", "2a", 0, 0, 0], ["Ti", "2b", 0, 0.3227, 0.5], ["Sn", "2b", 0, 0.6714, 0.5], ["Cl", "4c", 0.1461, 0.4861, 0.7252], ["Cl", "4c", 0.1669, 0.1682, 0.723], ["Cl", "4c", 0.2371, 0.3212, 0.2442]], "relaxed_in": "r²SCAN+U+rVV10 (U = 1.4 eV on Ti)", "starting_structure": "a calculated one from the Alexandria database"}, "ground_state": {"method": "r²SCAN+U+rVV10", "program": "dft", "energy_above_hull_meV_per_atom": 85, "band_gap_eV": 1.56, "band_gap_with_spin_orbit_eV": 1.56, "magnetic_order": "ferromagnetic", "kind_of_order_is_decided_in_this_method": false}, "notes_on_the_results": {"notes": ["Both edges belong to the majority spin.", "Spin–orbit coupling doesn't change the gap in r²SCAN+U+rVV10 on this structure, and so is taken not to change HSE06's.", "The remaining notes are on the crystal's structure and ground state.", "The crystal's relaxation began in space group P312 with 9 atoms in the primitive cell, and didn't keep that symmetry.", "The magnetic order is undecided, since the lowest states are too close to rank with confidence.", "The gap depends on the order: in r²SCAN+U+rVV10 and on the same k-points, another state, with opposed spins and no net moment, has a gap that is 0.16 eV wider."]}, "run_times": {"this_property": ["HSE06 single point with band energies (9 atoms, 36 k-points, bands at 7 k-points, spin-polarised): 20 s on 16 vCPUs (AMD EPYC)."]}}